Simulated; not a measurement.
{"kind": "a ferroelectric domain wall's energy and its barrier to moving", "material": "HfO₂", "phase": "the polar orthorhombic phase (Pca2₁), with its long axis a, its polar and spacer layers of oxygen stacked along b, and its polar axis c. Its non-polar parent is taken as the cubic fluorite", "condition": "on its own relaxed lattice", "wall": "180° wall on (110), with the tetragonal pattern kept and the polar layers in register", "domains": "B is A under the operation (−a,b,−c) about a cation's site of the cubic fluorite. The tetragonal pattern is the oxygen columns' alternating shift along a.", "route": "As the wall moves, the threefold oxygens pass through the cations' plane, into the next tetrahedron along c.", "method": "Plane-wave PAW DFT at 0 K, with no applied field and no zero-point energy, in our DFT code, whose builds are named with the runs below. The main method is r²SCAN+rVV10, on whose forces the structures were relaxed. The periodic cell has 180 sites and two walls, and is 54 Å long. Its first two vectors are the single domain's, and its third was free. The two domains were joined at a plane and relaxed. After a first, narrower search, the learned potential PET-MAD relaxed 180 shaken or shifted copies of one wall, in 2 rounds that each began from the lowest form so far. DFT relaxed 2 forms, that of the first search included, each with the second wall made an image of the first, and the wall's energy is half of the cell's excess. A form was barred if it changed the middle of a domain, moved the wall, left over 11.5 Å with no polar row or reversed the polarisation more than once. The step is a climbing elastic band of 22 images, on which one wall moves by 3.62 Å to its next like place, everywhere at once. DFT began from a band that other functionals had found for this wall, here or in a like crystal, with steps that PET-MAD proposed. For those starts and steps, a rough term for long-range electric fields was added to the potential. r²SCAN and PBEsol each relaxed the main method's form again, on its own relaxed crystal's lattice, and its band too if that form lasted. The values in LDA and HSE06 are single points on the main method's structures, stretched to each one's own lattice, which tend to agree better than separate relaxations would. Our DFT code's energies are on a 4×3×1 k-mesh through Γ, where the relaxations had it shifted, at a cutoff of 540 eV (510 in HSE06). Its search for lower electronic states was on for each of those points, which were closed shells, without spin. A real wall moves far more easily, by small nuclei and with the help of heat.", "numerical_checks": "In a few early wurtzites and PbTiO₃, VASP's wall energies and barriers on the same structures lay within 3% of these. In 19 walls a search three times as wide changed no energy by over 0.1%, and lowered no barrier by over 3.4 mJ/m² (7%). In short cells of 17 wurtzites and PbTiO₃ the RPA's wall energies lay 3 to 14% over r²SCAN's, and its barriers within 9%. In AgI, CuI and CuBr its energies were 25 to 290% higher, and its barriers up to 41%. In nine fluorites its energies lay within 3%, but for the Pbca wall's, which were about 10 mJ/m² (35 to 71%) lower, and its barriers were up to 54% higher. In longer cells GaN's values moved by under 1%, and the energy and barrier of PbTiO₃'s 90° wall by 1.5 and 11%.", "series": ["Domain walls in HfO₂, on its own relaxed lattice, changing the wall", "The 180° wall on (110), with the tetragonal pattern kept and the polar layers in register, moving so that the threefold oxygens pass through the cations' plane, into the next tetrahedron along c, in crystals of the fluorite family on their own lattices, changing the crystal"], "lab_check": "No measured wall energy, barrier or binding energy was found for HfO₂ or ZrO₂, so these values are unchecked. Of the first twelve 180° walls calculated in Hf₀.₅Zr₀.₅O₂, the main method's lowest is the one that is locally Pbca, which is the one that has been imaged (PMC8814215). That is a weak test, since earlier calculations agree. A preprint's line scans find more La at two of HfO₂'s walls than in the domains (arXiv:2603.15041), and our mark, set beforehand, was that La paired with a vacancy binds by over 0.05 eV at more than half of the walls. It does so at four of the six that were calculated, one of them by only 0.07 eV, and the other two give no binding, since the vacancy hops. That too is weak, as it tests only a sign, and our rule for telling a hop was settled after those runs.", "doubts": ["Some of these results are doubtful; see the notes after them."], "wall_energy_mJ_per_m2": {"r²SCAN+rVV10": 395.6, "r²SCAN": 372.4, "PBEsol": 363.8, "LDA": 389.0, "HSE06": 350.8}, "barrier_to_one_step_mJ_per_m2": {"r²SCAN+rVV10": 680.3, "r²SCAN": 664.1, "PBEsol": 622.1, "LDA": 646.8, "HSE06": 641.0}, "agreement": "The methods agree on the sign of the wall's energy, and span 11% of the largest value. The methods agree on the sign of the barrier, and span 9% of the largest value.", "frame": "The wall lies in the xy plane, with the domain A above it and B below, and a step moves it upwards, so that B grows. From the non-polar parent, A's cations are shifted against its anions towards +x, and B's towards −x, and at a 90° wall both towards +z as well. A row is a line of atoms along x.", "in_r²SCAN+rVV10": {"single_domain": {"lattice_Å": {"a": 5.231, "b": 5.018, "c": 5.043}, "change_of_polarisation_as_the_wall_passes_by_Berry_phases_µC_per_cm2": 136.1}, "expansion_across_the_wall_pm": 1, "offset_of_A's_cation_lattice_from_B's_along_x_and_y_pm": [12, -8], "rows_across_the_wall": {"columns": "element, height above the wall (Å), shift along x (Å) from the middle of its four cations in the cubic parent", "rows": ["O -8.9 0.560", "O -8.9 0.009", "O -7.1 0.005", "O -7.1 0.546", "O -5.3 0.468", "O -5.3 -0.007", "O -3.5 0.008", "O -3.5 0.470", "O -1.7 0.000", "O -1.7 0.000", "O 0.1 -0.009", "O 0.1 -0.471", "O 2.0 -0.468", "O 2.0 0.007", "O 3.8 -0.005", "O 3.8 -0.546", "O 5.6 -0.561", "O 5.6 -0.009", "O 7.4 -0.002", "O 7.4 -0.567"]}, "bonds_and_charges": {"about": "An ion's neighbours are the counter-ions within 1.27 times the mean of its three shortest bonds.", "in_a_domain": {"Hf": {"ions_by_number_of_neighbours": {"7": 4}, "shortest_mean_longest_bond_Å": [2.028, 2.143, 2.227], "least_and_most_Bader_charge": [2.73, 2.73]}, "O": {"least_and_most_Bader_charge": [-1.37, -1.36]}}, "within_2.9_Å_of_the_wall": {"Hf": {"ions_by_number_of_neighbours": {"7": 4, "8": 2}, "shortest_mean_longest_bond_Å": [1.997, 2.168, 2.422], "least_and_most_Bader_charge": [2.72, 2.75]}, "O": {"least_and_most_Bader_charge": [-1.4, -1.34]}}, "the_same_at_the_top_of_the_step": {"Hf": {"ions_by_number_of_neighbours": {"7": 4, "8": 2}, "shortest_mean_longest_bond_Å": [1.974, 2.167, 2.37], "least_and_most_Bader_charge": [2.71, 2.75]}, "O": {"least_and_most_Bader_charge": [-1.4, -1.32]}}}, "step": {"wall's_area_in_the_cell_Å2": 36.6, "images'_energies_meV": [0, 137, 724, 814, 965, 1169, 1265, 1062, 670, 201, 20, 120, 26, 176, 735, 1294, 1552, 1546, 1508, 1508, 1430, 767, 77, 0], "share_of_the_step's_dipole_by_formal_charges": [0.0, 0.12, 0.35, 0.54, 0.55, 0.55, 0.55, 0.6, 0.64, 0.74, 0.88, 0.7, 0.1, 0.26, 0.3, 0.33, 0.36, 0.37, 0.37, 0.39, 0.51, 0.71, 0.92, 1.0], "furthest_move": "O, by 2.32 Å"}}, "in_r²SCAN": {"lattice_Å": {"a": 5.246, "b": 5.03, "c": 5.059}, "change_of_polarisation_as_the_wall_passes_by_Berry_phases_µC_per_cm2": 138.7}, "in_PBEsol": {"lattice_Å": {"a": 5.228, "b": 5.018, "c": 5.042}, "change_of_polarisation_as_the_wall_passes_by_Berry_phases_µC_per_cm2": 135.6}, "band_edges": {"about": "On the k-mesh, with the potentials lined up in the middles of the domains.", "r²SCAN+rVV10": {"gap_of_a_single_domain_eV": 4.993, "gap_of_the_cell_with_walls_eV": 4.945, "shifts_of_its_valence_and_conduction_edges_eV": [0.07, 0.02]}, "HSE06": {"gap_of_a_single_domain_eV": 6.127, "gap_of_the_cell_with_walls_eV": 6.077, "shifts_of_its_valence_and_conduction_edges_eV": [0.07, 0.02]}}, "structure_in_r²SCAN+rVV10": {"about": "The atoms within 5.5 Å of the plane where the domains were joined, in Å.", "cell": [[5.043, 0.0, 0.0], [0.0, 7.249, 0.0], [-0.001, -1.518, 54.34]], "atoms": ["Hf -0.042 3.361 -4.537", "Hf -0.053 7.106 -4.709", "O -0.832 5.139 -5.121", "O 1.703 5.984 -4.393", "O 1.198 1.514 -4.488", "O 3.716 1.694 -4.284", "Hf 2.554 5.495 -2.621", "Hf 2.442 1.963 -2.656", "O 1.216 3.588 -2.871", "O 3.762 3.759 -2.680", "O -0.775 6.694 -2.893", "O 1.704 7.404 -2.184", "Hf 0.079 -0.022 -0.927", "Hf -0.074 3.689 -0.883", "O -1.215 1.570 -1.153", "O 1.220 2.097 -0.657", "O 1.261 5.289 -1.044", "O 3.788 5.627 -0.766", "Hf 2.608 1.704 0.845", "Hf 2.496 5.420 0.811", "O 1.287 -0.091 0.870", "O 3.834 0.079 1.060", "O 0.780 4.222 1.082", "O 3.345 3.512 0.373", "Hf 0.060 3.809 2.899", "Hf 0.049 0.306 2.726", "O 0.839 5.776 3.309", "O 3.347 4.931 2.582", "O 1.334 1.973 2.474", "O 3.852 2.153 2.677", "Hf 2.595 5.465 4.485", "Hf 2.583 1.944 4.356", "O 1.323 3.632 4.594", "O 3.839 3.762 4.756", "O 0.767 0.886 4.682", "O 3.310 0.009 3.856"]}, "notes_on_the_results": {"doubts": ["Only the band's two ends follow the named route, as on the way its dipole runs back by up to 78% of the step's in at least one functional. So the barrier is that of carrying a row of oxygens by 2.3 Å, and isn't what limits the wall, which steps far more easily by its other route."]}, "run_times": ["r²SCAN+rVV10 relaxation of the unit cell in our DFT code, with starts or steps proposed by the learned potential PET-MAD, and its Berry phases (12 atoms): 73 s on 8 vCPUs (AMD EPYC).", "r²SCAN+rVV10 relaxations and elastic bands of a clean wall in our DFT code, with starts or steps proposed by the learned potential PET-MAD and a rough term for long-range fields (180 atoms): 6,985 s on 16 vCPUs (AMD EPYC).", "search for a wall's forms by the learned potential PET-MAD, with a rough term for long-range fields, 2 runs (180 atoms): 738 to 1,055 s each on 16 vCPUs (Intel Xeon).", "r²SCAN+rVV10 relaxation of a clean wall in our DFT code, with starts or steps proposed by the learned potential PET-MAD, 3 runs (180 atoms): 308 to 1,130 s each on 16 vCPUs (AMD EPYC, Intel Xeon).", "r²SCAN relaxation of the unit cell in our DFT code, with starts or steps proposed by the learned potential PET-MAD, and its Berry phases (12 atoms): 61 s on 8 vCPUs (AMD EPYC).", "r²SCAN relaxations and elastic bands of a clean wall in our DFT code, with starts or steps proposed by the learned potential PET-MAD and a rough term for long-range fields (180 atoms): 15,677 s on 16 vCPUs (AMD EPYC).", "r²SCAN+rVV10 elastic band of a clean wall in our DFT code, with starts or steps proposed by the learned potential PET-MAD and a rough term for long-range fields, 4 runs (180 atoms): 3,395 to 13,244 s each on 16 vCPUs (AMD EPYC, AMD EPYC 9755).", "r²SCAN+rVV10 single points in our DFT code, with a search for lower electronic states (180 atoms): 2,678 s on 16 vCPUs (AMD EPYC 9755).", "LDA relaxation of the unit cell in our DFT code, with starts or steps proposed by the learned potential PET-MAD, and its Berry phases (12 atoms): 55 s on 8 vCPUs (AMD EPYC).", "LDA single points in our DFT code, with a search for lower electronic states (180 atoms): 827 s on 16 vCPUs (AMD EPYC 9755).", "HSE06 relaxation of the unit cell in our DFT code, with starts or steps proposed by the learned potential PET-MAD (12 atoms): 63 s on 8 vCPUs (AMD EPYC).", "HSE06 single points in our DFT code, with a search for lower electronic states (180 atoms): 246 s on one H100.", "r²SCAN relaxation of a clean wall in our DFT code, with starts or steps proposed by the learned potential PET-MAD, 2 runs (180 atoms): 604 to 665 s each on 16 vCPUs (AMD EPYC 9755).", "r²SCAN elastic band of a clean wall in our DFT code, with starts or steps proposed by the learned potential PET-MAD and a rough term for long-range fields (180 atoms): 6,441 s on 16 vCPUs (AMD EPYC).", "r²SCAN single points in our DFT code, with a search for lower electronic states (180 atoms): 2,793 s on 16 vCPUs (AMD EPYC 9755).", "PBEsol relaxation of the unit cell in our DFT code, with starts or steps proposed by the learned potential PET-MAD, and its Berry phases (12 atoms): 63 s on 8 vCPUs (AMD EPYC).", "PBEsol relaxations and elastic bands of a clean wall in our DFT code, with starts or steps proposed by the learned potential PET-MAD and a rough term for long-range fields (180 atoms): 23,548 s on 16 vCPUs (Intel Xeon).", "PBEsol relaxation of a clean wall in our DFT code, with starts or steps proposed by the learned potential PET-MAD, 2 runs (180 atoms): 387 to 674 s each on 16 vCPUs (AMD EPYC 9755).", "PBEsol elastic band of a clean wall in our DFT code, with starts or steps proposed by the learned potential PET-MAD and a rough term for long-range fields (180 atoms): 9,050 s on 16 vCPUs (Intel Xeon 6975P-C).", "PBEsol single points in our DFT code, with a search for lower electronic states (180 atoms): 575 s on 16 vCPUs (Intel Xeon 6975P-C)."]}